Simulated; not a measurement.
{"formula": "MgCdTe2", "space_group": "Pmc2_1", "property": "barrier to an ion's migration", "of": {"ion": "Mg", "charge": 2, "mechanism": "interstitial", "path": "the easiest"}, "method": {"name": "HSE06 in a supercell, on paths from nudged elastic bands in the learned potential PET-MAD", "program": "The DFT code, with UPET 0.3.1 and ASE 3.30 for the paths", "known_error": "In our tests on 21 barriers of charged defects in insulators, nearly all of them vacancies, HSE06 missed the measured one by 0.16 eV on average and was too low in 17, where r²SCAN missed by 0.13 eV."}, "notes": ["The barrier is the least energy, above the lowest form of one isolated interstitial, at which the hops that were found join into an endless path. The energy to make the interstitial, its binding to other defects, and zero-point motion are left out.", "The potential's own figures, the hops' lengths, the neighbours at the saddle and the size corrections come from structures that the learned potential PET-MAD relaxed and DFT didn't. The potential was trained on r²SCAN, and has no notion of charge.", "Each energy has its own size correction, for the strain between the defect and its periodic copies, which the potential finds in a cell of 288 atoms.", "HSE06 samples the supercell's whole zone with one special k-point.", "The search follows a limited number of forms and hops, and can miss a lower path.", "Fixed settings of the search for hops, unless a run says otherwise: BFGS relaxes the defect's forms to 0.015 eV/Å or for 150 steps, whichever comes first. Each hop is first relaxed halfway along, in up to 5 of the roomiest ways past the atoms in between. Only hops that may bear on a barrier, and a few more, get a band, by one of those ways. Another way gets one only if its middle lies below that band's top, so a lower way can be missed. A band starts with 5 to 9 images between its ends, and has springs of 1 eV/Å² and the improved tangent. FIRE moves it to 0.3 eV/Å or for 25 steps, and then, with its top image climbing and looser limits for the others, to 0.04 eV/Å or for 80 steps. A band that passes a resting place is split there. A top image that hasn't settled is then moved on its own, by BFGS. A hop is given up if its ends relax to other places, if over 0.12 eV/Å is left on its top image, or if an atom jumps over 2.2 Å between images. In a larger cell BFGS relaxes each form and saddle to 0.01 eV/Å or for 110 steps, with a saddle kept from moving along its unstable mode, or along its band if none is found. It counts as lost there if its fastest atom's distance to one of its 4 nearest neighbours changes by over 0.3 Å. Any band still running 120 minutes into the search is stopped, and so is any relaxation at 180 minutes.", "Fixed settings of the denser bands in PET-MAD: up to 12 hops that still have no saddle, and may decide the easiest path or the barrier that was asked for, get such bands from two starts, and keep the lower. Those have 7 to 35 images between their ends, whatever number the run has set, and springs of 5 eV/Å². FIRE moves them whole for up to 250 steps, and only then do their top images climb, by BFGS. They are given up 220 minutes into the search, and in this potential the search's other two limits on time are 180 minutes longer than usual.", "Fixed settings of DFT's correction of a hop: it takes up to 10 quasi-Newton steps, which start from the potential's force constants and move no atom over 0.2 Å. They end once the next is predicted to change the energy by under 0.02 eV, or 0.06 after the last that is allowed, and that change is added. A saddle whose first forces reach 0.15 eV/Å (rms) is also tested by a step off it, if any step is left. HSE06 takes its own such steps after the semilocal functional's, from that one's geometry and force constants wherever it has settled the cell.", "The values leave out spin–orbit coupling.", "The remaining notes are on the crystal's structure and ground state.", "The gap in r²SCAN+rVV10 is typically 20 to 30% too narrow, by our tests.", "With spin–orbit coupling a gap in r²SCAN+rVV10 is usually too narrow, so it needn't be nearer the real one than the gap without."], "structure": {"cell": {"a": 4.588, "b": 7.908, "c": 7.498}, "sites": [["Mg", "2a", 0, 0.1665, 0], ["Cd", "2b", 0.5, 0.3332, 0.4986], ["Te", "2a", 0, 0.1639, 0.6283], ["Te", "2b", 0.5, 0.3293, 0.1211]], "relaxed_in": "r²SCAN+rVV10", "starting_structure": "a calculated one from the Alexandria database"}, "values": {"barrier_eV": 0.43, "path_crosses_the_crystal": "along a", "hops_calculated_in_DFT": [{"between": "form B and form C", "length_Å": 2.66, "saddle_above_the_lowest_form_eV": 0.43}, {"between": "form B and form B", "length_Å": 3.75, "direction": "along c", "saddle_above_the_lowest_form_eV": 0.45}, {"between": "form B and form D", "atoms_move_in_step": false, "atoms_move_by_Å": [2.91, 2.46], "saddle_above_the_lowest_form_eV": 0.46}, {"between": "form A and form B", "atoms_move_in_step": false, "atoms_move_by_Å": [3.65, 2.96], "saddle_above_the_lowest_form_eV": 0.46}, {"between": "form A and form A", "length_Å": 3.75, "direction": "along c", "saddle_above_the_lowest_form_eV": 0.48}, {"between": "form A and form A", "atoms_move_by_Å": [2.97, 2.96], "saddle_above_the_lowest_form_eV": 0.58}], "energy_above_the_lowest_form_eV": {"form A": 0.0, "form B": 0.03}, "neighbours_of_the_moving_ion": {"at_the_limiting_saddle": "3 Te at 2.69 to 2.73 Å and 2 Cd at 3.02 to 3.06 Å", "nearest_other_atom_there": "Mg at 3.10 Å", "nearest_Te_there_had_they_not_moved": "2.64 to 2.70 Å"}, "size_correction_in_the_barrier_eV": -0.03, "by_the_learned_potential_alone": {"barrier_eV": 0.48, "energies_along_the_limiting_hop_without_size_correction_eV": [0.08, 0.19, 0.38, 0.52, 0.47, 0.28, 0.16], "limiting_hop_bows_by_Å": 0.0}}, "ground_state": {"method": "r²SCAN+rVV10", "program": "dft", "energy_above_hull_meV_per_atom": 4, "magnetic_order": "none"}, "notes_on_the_results": {"notes": ["The supercell has 48 atoms and repeats every 10.9 Å, with the crystal's lattice held. The interstitial is made by adding Mg²⁺, against a uniform background charge, so no polaron goes with it. The lattice is r²SCAN+rVV10's, and HSE06's own could give another barrier. Nothing is added to HSE06 for the dispersion forces that the ground state's method has. The potential has no notion of charge, so its own energies may be those of another charge.", "As the potential relaxes it, without DFT, the interstitial can rest in several forms. Form A is at (0.50, 0.01, 0.33), with 6 Te at 2.97 to 3.31 Å, 2 Cd at 3.17 to 3.70 Å and 4 Mg at 3.22 to 3.70 Å. Form B, which is 0.07 eV higher, is at (0.00, 0.50, 0.34), with 6 Te at 2.98 to 3.38 Å, 2 Cd at 3.21 Å and 2 Mg at 3.20 to 3.71 Å. Form C, which is 0.17 eV higher, is at (0.50, 0.66, 0.28), with 4 Te at 2.68 to 2.83 Å and 1 Cd at 2.77 Å. Form D, which is 0.27 eV higher, is a pair of Mg atoms 3.50 Å apart, in place of one on a site of Mg.", "For the limiting saddle, the other form and the other saddles, DFT's energy is that of a structure which the potential relaxed and DFT didn't, since DFT's forces on it were already small.", "For comparison, r²SCAN+rVV10 by the DFT code puts the limiting saddle 0.41 eV above the same form of the interstitial, with the same correction for the cell's size, where HSE06 has 0.43. r²SCAN+rVV10's forces were already small for the interstitial and the saddle, which it left as the potential had relaxed them.", "On the interstitial as the potential had relaxed it, HSE06 found forces of 0.07 eV/Å (rms), and took 1 step, which moved atoms by up to 0.05 Å. On the saddle as the potential had relaxed it, HSE06 found forces of 0.05 eV/Å (rms), for which the change from relaxing, under 0.02 eV, was only estimated.", "Of 40 candidate hops, the potential has a finished band for 37. The search dropped 2 of the 40 beforehand, for lying over about 5 eV halfway or for sliding to another resting place. With no correction for the cell's size, it has the limiting hop's top at 0.52 eV. The lowest hops that this calculation left to the potential are one from form B to form D, of 1.55 Å in the bc plane, with its top at 0.34 eV; one from form A to form C, of 2.75 Å in the bc plane, at 0.56 eV; one from form A to form A, in which 2 atoms move, but not in step, by 3.60 and 2.96 Å, at 0.66 eV. Those with no finished band include one from form A to form D, in which 2 atoms move, by 2.73 and 2.46 Å, whose roughly relaxed middle lies at 0.82 eV.", "HSE06's barrier was sought only for the easiest path. In the semilocal functional, the easiest path takes 0.42 eV, and joining hops into one network in all three directions takes 0.49 eV, by a calculation that rests partly on structures which only the potential relaxed.", "In the supercell the potential has 0.52 eV for the saddle that limits its own easiest path, and on the same structures, with no atom moved, a second potential, PET-OMat, has 0.70 eV."]}, "run_times": {"this_property": ["HSE06 single point, 10 runs: from 15 s (8 atoms, 24 k-points) to 80 s (49 atoms, 1 k-point, charged cell) on 16 vCPUs (AMD EPYC), summing to 11 min.", "r²SCAN+rVV10 single point, 6 runs: from 8 s (8 atoms, 24 k-points) to 37 s (49 atoms, 1 k-point, charged cell) on 4 vCPUs (AMD EPYC), summing to 3.1 min.", "The learned potential PET-MAD, relaxations and nudged elastic bands for an interstitial's hops, then single points of the smaller cell in PET-OMat (49 atoms, at least 37 paths, minima and saddles relaxed again with 289 atoms): 65 min on 16 vCPUs (Intel Xeon).", "The learned potential PET-MAD, finite-difference Hessian to precondition DFT's steps, 8 runs (49 atoms): 27 to 36 s each on 4 vCPUs, summing to 4.2 min.", "r²SCAN+rVV10 single point, 3 runs (49 atoms, 1 k-point, charged cell): 32 to 36 s each on 4 vCPUs (AMD EPYC), summing to 1.7 min.", "Together these used 21 vCPU-hours."]}}